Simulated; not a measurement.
{"formula": "Ba2Au7As", "space_group": "P-4m2", "property": "band gap", "method": {"name": "HSE06, without phonons or spin–orbit coupling, but for the values that name the coupling", "program": "dft", "known_error": "In our tests HSE06 closed several narrow gaps, of up to 0.3 eV, and an optical one of 0.75 eV. A zero can also be false where the real crystal has a lower symmetry."}, "structure": {"cell": {"a": 4.851, "c": 10.429}, "sites": [["Ba", "2g", 0, 0.5, 0.2457], ["Au", "1a", 0, 0, 0], ["Au", "1b", 0.5, 0.5, 0], ["Au", "1c", 0.5, 0.5, 0.5], ["Au", "2g", 0, 0.5, 0.6074], ["Au", "2g", 0, 0.5, 0.8674], ["As", "1d", 0, 0, 0.5]], "relaxed_in": "r²SCAN", "starting_structure": "a calculated one from the Alexandria database"}, "values": {"band_gap_eV": 0.0, "band_gap_with_spin_orbit_eV": 0.0}, "ground_state": {"method": "r²SCAN", "program": "dft", "energy_above_hull_meV_per_atom": 107, "band_gap_eV": 0.0, "band_gap_with_spin_orbit_eV": 0.0, "magnetic_order": "none"}, "notes_on_the_results": {"notes": ["When HSE06 is made self-consistent with spin–orbit coupling, there is still no gap."]}, "run_times": {"this_property": ["HSE06 single point with band energies (10 atoms, 64 k-points, bands at 4 k-points): 96 s on 16 vCPUs (Intel Xeon).", "r²SCAN+SOC single point with band energies (10 atoms, 128 k-points, with a search for the band edges over many further k-points): 40 s on 16 vCPUs (Intel Xeon).", "HSE06+SOC single point with band energies (10 atoms, 64 k-points, bands at 2 k-points): 7.9 min on 32 vCPUs (Intel Xeon).", "Together these used 4.8 vCPU-hours."]}}